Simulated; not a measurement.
{"title": "Solution and diffusion of C in amorphous WN", "host": "amorphous WN", "guest": "C", "method": "Plane-wave PAW DFT in VASP 6.6.1, as means over periodic cells of 100 to 120 atoms that learned potentials quenched. The learned potential PET-MAD-S 1.6 mapped the guest's sites and hops. r²SCAN chose among them, and relaxed the lowest site and the highest saddle. PBEsol and RPBE are single points on those structures, scaled to their own volumes of the host, and may themselves prefer others. The searches, relaxations and vibrations used 400 eV, the k-point (¼, ¼, ¼), Gaussian smearing of 0.15 eV and, for most elements, cheaper PAW files. The final single points used 500 eV, a shifted 2×2×2 mesh and smearing of 0.1 eV, extrapolated to none, with the files C_GW_new, N_GW_new, W_sv. Atoms were moved without spin. r²SCAN's final run was repeated from starting moments for the glass alone, and for another structure if that or a rough test of its own gained over 0.01 eV. The lower counts, and the other methods have no spin. r²SCAN favours moments, so a few μB in a cell needn't mean that the real glass is magnetic. The potential's own forces on the glass alone were subtracted from it, and we added weak springs against the glass's rearrangements, which it puts too low. Sites and tops were ranked by DFT's single points, less the potential's estimate of their further relaxation, and it also chose the steps of DFT's relaxations. The highest saddle was converged on DFT's forces, has a negative curvature along its mode, and was relaxed to both sides. The energies of the other sites and tops are r²SCAN's single points at structures that the potential relaxed, and so are too high, and can lie over the converged saddle. The chain's neighbours and jumps are all the potential's, and its sample of places is spread evenly over the potential's ranking.", "lab_check": "This sort of case hasn't been checked against measurements. For H in metallic glasses, the same calculation mostly gave barriers that were too high, by 30 to 80%, and too low a D.", "known_errors": "Six cells with H, O or F were repeated in r²SCAN in four ways: on a 3×3×3 mesh, at 600 eV with more exact PAW files, relaxed on the final settings, and in a second program (our DFT code). The activation energy of diffusion moved by at most 0.08 eV or 6%, and the solution energy by at most 0.03 eV or 14% for H, and 0.11 eV or 3% for O and F. The search can err by more. A harder map, from another seed, changed neither energy in three cells with H. In six with O or F it left the solution energy alone, and changed the activation energy by −7 to +3%, or once by −13% through a fall of the glass's own. In three with Cl it moved the solution energy by −0.9 to +0.2 eV (up to 70%), and the activation energy by −8 to +39%. Relaxing four more sites in DFT gave a lower total energy in 2 of 12 cells with O or F, by 8 and 24% of the activation energy, perhaps through falls of the glass's own. No other guest had these tests. They came before a further search, with the guest in each host atom's place, which a cell names if it had it. Between the cells of one glass, the activation energy of diffusion has a standard deviation of about 15%. The solution energy's is 0.06 eV for H in alloys and 0.2 eV in nitrides and carbides (of a typical 0.4 eV), 0.2 to 0.3 eV for N, O and F (about 10%), 0.3 to 0.4 eV for B, C and Cl (35 to 50%), and 0.2, 0.45 and 0.7 eV for He, S and Ar (about 20%). Br's is 0.7 eV, as large as its typical value. A smaller difference between two hosts may be chance.", "the_host": {"cells": "3 periodic cells with no surface, chosen from four or five for a low energy and no strong Bragg peak, though so small a cell can be partly ordered or demixed. Learned potentials quenched them from the melt (NEP89, under 1 GPa, at about 200 and 500 K/ps; PET-MAD-S 1.6 at about 300 K/ps), with springs to keep hot anions from pairing. The learned PET-MAD-S 1.6 annealed each briefly and kept whichever of 360 or more local disturbances, swaps of unlike atoms among them, lowered it, and r²SCAN relaxed it to about zero stress, in our DFT code, which also gave its density and modulus. Such a glass can still settle further, and a deposited film can be more porous, less pure or crystalline.", "atoms_in_a_cell": {"N": 56, "W": 56}, "density_g_cm3": 14.01, "rough_bulk_modulus_GPa": 280.0}, "definitions": "The guest is one added, neutral atom in a cell of fixed size. No atom is taken out, so a slow reaction with the film could end lower. Its solution energy is that of the lowest site found, over the glass and one atom's share of diamond, in the same method. The activation energy of permeation is that of the highest saddle on the lowest chain of hops found that repeats without end, in whichever direction is easiest, from the same zero, and can be negative. That of diffusion is the difference of the two. Both are for a dilute guest that has found the lowest site, with no pores, surfaces or other guests, and none of the three includes vibrations. A chain restores the glass once in each period, so any easier way that leaves it changed, as by trading places with its atoms, is missed. Sites at which the potential shows that the glass has had a fall of its own aren't used. Where DFT still finds that the glass's moves at the site or the saddle lower it without the guest, that energy counts from the lower glass. The guest's own damage can hide such a fall, and none is taken out of the total energies of the chain and the other places. Vibrations are the guest's own, harmonic, with the host held, and at the saddle the two highest count. All three can be real there, since the unstable mode also moves the host. A zero-point term is to be added to its energy. D can be off by several orders of magnitude, and by most when cold. It's the chain's mean squared jump times the quantum harmonic rate from the lowest site over the highest saddle, with no tunnelling, no other sites filled and no other saddles. Its mean over the cells is geometric. A partial volume comes from the rise in pressure and the host's rough bulk modulus, and so does the estimated change at a relaxed volume, which isn't included in any value. Neighbours are at most 15% farther than the nearest atom, or 28% once each distance is divided by the sum of the two covalent radii. atoms_near gives the x, y and z from the guest, in Å, of the atoms within 3.4 Å. Charges are Bader's.", "means_over_the_cells": {"solution_energy_eV": {"r²SCAN": 0.01, "PBEsol": 0.12, "RPBE": 0.06}, "activation_energy_of_permeation_eV": {"r²SCAN": 3.52, "PBEsol": 3.35, "RPBE": 3.21}, "activation_energy_of_diffusion_eV": {"r²SCAN": 3.51, "PBEsol": 3.24, "RPBE": 3.15}, "zero-point_terms_eV": {"r²SCAN": {"activation_energy_of_diffusion": -0.03}}, "log10_of_D_in_m²_per_s": {"25 °C": {"r²SCAN": -65.9, "PBEsol": -61.3, "RPBE": -59.9, "spread": 6.0}, "100 °C": {"r²SCAN": -54.0, "PBEsol": -50.3, "RPBE": -49.2, "spread": 4.8}, "400 °C": {"r²SCAN": -32.9, "PBEsol": -30.8, "RPBE": -30.2, "spread": 2.7}}}, "methods_agree_on_the_sign_of": {"solution_energy": true, "activation_energy_of_permeation": true}, "methods'_spread_as_a_%_of_the_activation_energy_of_diffusion": 10, "by_cell": {"cell 1": {"search": "On the potential, 220 starts, 100 shakes of the lower sites and 497 rough paths gave sites at 147 places over 1 Å apart, and 45 saddles. No saddles were found to join 18 of the paths that were refined, which count by their highest points. Of its 243 minima, 15 weren't used, as the glass there had made a move that, on the potential, also lowers it without the guest. In its further search for the lowest site, 1527 starts had the guest in a host atom's place, and that atom in a hole beside it.", "solution_energy_eV": {"r²SCAN": 0.14, "PBEsol": 0.33, "RPBE": 0.21}, "activation_energy_of_permeation_eV": {"r²SCAN": 3.64, "PBEsol": 3.6, "RPBE": 3.41}, "activation_energy_of_diffusion_eV": {"r²SCAN": 3.5, "PBEsol": 3.27, "RPBE": 3.2}, "r²SCAN": {"lowest_site": {"neighbours_Å": "W 2.01, W 2.01, W 2.22, W 2.22, W 2.31", "charge_e": -1.43, "cell's_moment_μB": {"with_the_guest": 0.0, "glass_alone": 0.0}, "wavenumbers_per_cm": "424, 538, 802", "partial_volume_Å³": 5.2, "estimated_change_at_a_relaxed_volume_eV": -0.07, "host's_largest_move_Å": "N 3.15", "without_the_guest": "the glass relaxes to another state, at +0.62 eV on the searches' settings", "atoms_near": "W -0.84 0.81 1.63; W 0.88 -0.77 -1.64; W 2.01 0.57 0.77; W 0.32 2.06 -0.76; W -1.65 -1.61 -0.21; N -2.60 -0.22 1.00; N 2.11 1.30 -1.34; N -1.45 1.84 -1.60; N -0.15 -0.71 2.85; N -0.50 -2.16 -2.12; N 0.49 0.57 -3.09; W -2.97 1.03 -0.63; N -2.12 2.21 0.95; N -2.57 -0.64 -1.86; N 1.88 -2.62 -1.02"}, "highest_saddle": {"neighbours_Å": "N 1.37, W 2.01, W 2.02, W 2.32", "charge_e": -0.35, "cell's_moment_μB": {"with_the_guest": 0.0, "glass_alone": 0.0}, "wavenumbers_per_cm": "268, 615, 1022", "partial_volume_Å³": 9.5, "estimated_change_at_a_relaxed_volume_eV": -0.16, "host's_largest_move_Å": "N 0.57", "without_the_guest": "the glass relaxes back", "atoms_near": "N 0.68 1.02 -0.61; W 0.38 1.32 1.47; W -0.50 -1.79 -0.79; W 2.12 -0.50 -0.79; W -1.24 0.98 -2.05; N -2.18 -0.67 -1.29; N 1.32 -2.23 -1.68; N -2.15 -0.52 2.25; N 0.01 -3.16 0.68; W -1.37 -2.29 1.91; W 1.18 2.83 -1.17; W 1.27 -2.10 2.18; W -3.15 -0.91 0.44; N 2.02 0.64 -2.57"}, "total_energies_over_the_lowest_site's_on_the_searches'_settings_eV": {"an_even_sample_of_the_places": [["6 W", 1.44], ["5 W", 2.12], ["1 N, 5 W", 2.72], ["1 N, 4 W", 2.61], ["1 N, 4 W", 3.47], ["2 N, 3 W", 2.86], ["2 N, 4 W", 4.36], ["2 N, 2 W", 3.48], ["1 N, 3 W", 3.68], ["2 N, 3 W", 4.58]], "one_period_of_the_chain": [{"from": "1 N, 4 W", "site_eV": 3.34, "jump_Å": 1.3, "through": "1 N, 3 W", "converged_saddle_eV": 3.38}, {"from": "1 N, 5 W", "site_eV": 3.0, "jump_Å": 0.1, "through": "1 N, 5 W", "top_eV": 2.99}, {"from": "1 N, 4 W", "site_eV": 2.9, "jump_Å": 0.7, "through": "1 N, 4 W", "top_eV": 3.51}, {"from": "1 N, 4 W", "site_eV": 2.81, "jump_Å": 0.3, "through": "1 N, 4 W", "top_eV": 2.93}, {"from": "1 N, 4 W", "site_eV": 2.88, "jump_Å": 1.2, "through": "1 N, 5 W", "converged_saddle_eV": 3.25}, {"from": "1 N, 4 W", "site_eV": 3.24, "jump_Å": 0.3, "through": "1 N, 4 W", "top_eV": 3.27}, {"from": "2 N, 4 W", "site_eV": 2.65, "jump_Å": 0.5, "through": "1 N, 4 W", "top_eV": 2.66}, {"from": "1 N, 3 W", "site_eV": 1.85, "jump_Å": 1.6, "through": "1 N, 2 W", "rough_path's_top_eV": 2.25}, {"from": "1 N, 4 W", "site_eV": 2.44, "jump_Å": 1.7, "through": "1 N, 3 W", "rough_path's_top_eV": 3.22}, {"from": "5 W", "site_eV": 2.58, "jump_Å": 2.3, "through": "3 W", "top_eV": 3.47}, {"from": "5 W", "site_eV": 2.21, "jump_Å": 0.2, "through": "5 W", "top_eV": 2.55}, {"from": "5 W", "site_eV": 2.28, "jump_Å": 0.1, "through": "5 W", "top_eV": 2.27}, {"from": "5 W", "site_eV": 2.15, "jump_Å": 1.9, "through": "1 N, 4 W", "top_eV": 3.34}, {"from": "1 N, 4 W", "site_eV": 2.8, "jump_Å": 1.1, "through": "1 N, 4 W", "top_eV": 2.68}, {"from": "1 N, 5 W", "site_eV": 3.01, "jump_Å": 0.2, "through": "1 N, 5 W", "top_eV": 3.06}, {"from": "5 W", "site_eV": 1.51, "jump_Å": 1.7, "through": "4 W", "top_eV": 2.55}, {"from": "6 W", "site_eV": 1.67, "jump_Å": 0.2, "through": "6 W", "top_eV": 1.94}, {"from": "1 N, 6 W", "site_eV": 1.78, "jump_Å": 0.7, "through": "5 W", "top_eV": 2.92}, {"from": "5 W", "site_eV": 3.18, "jump_Å": 2.6, "through": "4 W", "top_eV": 3.56}, {"from": "6 W", "site_eV": 1.22, "jump_Å": 1.2, "through": "4 W", "top_eV": 1.41}, {"from": "5 W", "site_eV": 1.19, "jump_Å": 1.9, "through": "4 W", "top_eV": 3.2}, {"from": "5 W", "site_eV": 2.85, "jump_Å": 2.9, "through": "4 W", "rough_path's_top_eV": 2.95}, {"from": "5 W", "site_eV": 1.19, "jump_Å": 0.2, "through": "1 N, 5 W", "top_eV": 3.21}, {"from": "1 N, 5 W", "site_eV": 3.03, "jump_Å": 1.6, "through": "1 N, 3 W", "top_eV": 3.13}, {"from": "1 N, 2 W", "site_eV": 2.18, "jump_Å": 2.5, "through": "2 N, 3 W", "rough_path's_top_eV": 3.5}, {"from": "1 N, 4 W", "site_eV": 2.06, "jump_Å": 2.2, "through": "1 N, 3 W", "rough_path's_top_eV": 3.05}, {"from": "1 N, 3 W", "site_eV": 2.49, "jump_Å": 0.5, "through": "1 N, 3 W", "top_eV": 2.31}, {"from": "1 N, 3 W", "site_eV": 2.19, "jump_Å": 2.2, "through": "1 N, 3 W", "top_eV": 2.4}, {"from": "5 W", "site_eV": 0.84, "jump_Å": 1.1, "saddle": "none on the potential"}]}}}, "cell 2": {"search": "On the potential, 220 starts, 100 shakes of the lower sites and 785 rough paths gave sites at 168 places over 1 Å apart, and 74 saddles. No saddles were found to join 22 of the paths that were refined, which count by their highest points. Of its 279 minima, 3 weren't used, as the glass there had made a move that, on the potential, also lowers it without the guest. In its further search for the lowest site, 1506 starts had the guest in a host atom's place, and that atom in a hole beside it.", "solution_energy_eV": {"r²SCAN": -0.19, "PBEsol": -0.17, "RPBE": -0.13}, "activation_energy_of_permeation_eV": {"r²SCAN": 3.32, "PBEsol": 3.05, "RPBE": 2.92}, "activation_energy_of_diffusion_eV": {"r²SCAN": 3.51, "PBEsol": 3.22, "RPBE": 3.05}, "r²SCAN": {"lowest_site": {"neighbours_Å": "W 2.04, W 2.11, W 2.17, W 2.23, W 2.25, W 2.31", "charge_e": -1.56, "cell's_moment_μB": {"with_the_guest": 0.0, "glass_alone": 0.0}, "wavenumbers_per_cm": "426, 573, 769", "partial_volume_Å³": 5.0, "estimated_change_at_a_relaxed_volume_eV": -0.08, "host's_largest_move_Å": "N 2.44", "without_the_guest": "the glass relaxes to another state, at +0.41 eV on the searches' settings", "atoms_near": "W -1.20 -1.35 -0.95; W 0.98 1.71 0.76; W 1.40 -1.27 1.07; W 0.10 1.06 -1.97; W -1.18 -0.41 1.87; W -1.58 1.68 0.13; N -1.89 0.58 -1.59; N 2.52 0.37 1.17; N -2.91 0.42 1.03; N -0.04 -2.31 2.29; N 2.97 0.57 -1.45"}, "highest_saddle": {"neighbours_Å": "W 1.92, N 1.94, W 1.98, W 2.14", "charge_e": -0.88, "cell's_moment_μB": {"with_the_guest": 0.0, "glass_alone": 0.0}, "wavenumbers_per_cm": "261i, 468, 925", "partial_volume_Å³": 11.6, "estimated_change_at_a_relaxed_volume_eV": -0.23, "host's_largest_move_Å": "N 0.96", "without_the_guest": "the glass relaxes to another state, at +0.11 eV on the searches' settings", "atoms_near": "W -0.84 -0.17 1.72; N 1.91 0.14 0.33; W -0.36 0.32 -1.92; W 0.85 1.91 0.46; N -2.22 -1.00 0.20; N 0.87 1.86 -1.60; N 0.59 -1.28 -2.54; N -2.15 1.47 1.43; N -0.08 -1.92 2.32; W -2.91 0.91 -0.51; W 2.86 -1.48 -0.28"}, "total_energies_over_the_lowest_site's_on_the_searches'_settings_eV": {"an_even_sample_of_the_places": [["5 W", 1.78], ["1 N, 3 W", 2.56], ["6 W", 2.67], ["1 N, 4 W", 3.16], ["5 W", 2.92], ["1 N, 4 W", 3.23], ["1 N, 5 W", 3.52], ["1 N, 4 W", 4.36], ["2 N, 3 W", 4.43], ["2 N, 3 W", 4.69]], "one_period_of_the_chain": [{"from": "1 N, 4 W", "site_eV": 2.02, "jump_Å": 1.6, "through": "1 N, 3 W", "converged_saddle_eV": 3.47}, {"from": "4 W", "site_eV": 3.34, "jump_Å": 1.4, "through": "4 W", "top_eV": 3.54}, {"from": "6 W", "site_eV": 2.89, "jump_Å": 0.3, "through": "2 N, 6 W", "top_eV": 2.78}, {"from": "2 N, 6 W", "site_eV": 2.63, "jump_Å": 0.1, "through": "2 N, 6 W", "top_eV": 2.57}, {"from": "6 W", "site_eV": 2.56, "jump_Å": 2.6, "through": "4 W", "top_eV": 3.47}, {"from": "5 W", "site_eV": 1.68, "jump_Å": 3.3, "through": "4 W", "rough_path's_top_eV": 1.86}, {"from": "5 W", "site_eV": 1.45, "jump_Å": 0.9, "through": "4 W", "top_eV": 1.94}, {"from": "5 W", "site_eV": 1.37, "jump_Å": 0.1, "through": "5 W", "top_eV": 1.39}, {"from": "5 W", "site_eV": 1.43, "jump_Å": 1.7, "through": "5 W", "rough_path's_top_eV": 2.54}, {"from": "5 W", "site_eV": 2.48, "jump_Å": 0.2, "saddle": "none on the potential"}, {"from": "5 W", "site_eV": 2.37, "jump_Å": 1.1, "through": "1 N, 4 W", "top_eV": 3.67}, {"from": "1 N, 4 W", "site_eV": 2.77, "jump_Å": 0.9, "through": "1 N, 3 W", "top_eV": 3.42}, {"from": "1 N, 4 W", "site_eV": 3.32, "jump_Å": 0.9, "through": "1 N, 5 W", "top_eV": 3.78}, {"from": "1 N, 4 W", "site_eV": 3.48, "jump_Å": 0.8, "through": "1 N, 4 W", "top_eV": 3.39}, {"from": "1 N, 4 W", "site_eV": 3.11, "jump_Å": 0.4, "through": "1 N, 5 W", "top_eV": 3.29}, {"from": "1 N, 5 W", "site_eV": 3.34, "jump_Å": 0.9, "through": "2 N, 5 W", "top_eV": 3.62}, {"from": "1 N, 4 W", "site_eV": 2.25, "jump_Å": 0.8, "through": "1 N, 5 W", "top_eV": 3.4}, {"from": "1 N, 4 W", "site_eV": 2.65, "jump_Å": 1.2, "through": "1 N, 3 W", "top_eV": 3.17}, {"from": "1 N, 4 W", "site_eV": 3.36, "jump_Å": 1.3, "through": "1 N, 5 W", "converged_saddle_eV": 3.47}, {"from": "6 W", "site_eV": 2.5, "jump_Å": 0.0, "through": "6 W", "rough_path's_top_eV": 2.58}, {"from": "6 W", "site_eV": 2.44, "jump_Å": 1.3, "through": "4 W", "top_eV": 2.97}, {"from": "5 W", "site_eV": 2.2, "jump_Å": 0.0, "through": "5 W", "top_eV": 2.17}, {"from": "5 W", "site_eV": 2.05, "jump_Å": 0.3, "through": "5 W", "top_eV": 2.11}, {"from": "5 W", "site_eV": 2.26, "jump_Å": 1.8, "through": "3 W", "top_eV": 2.76}, {"from": "6 W", "site_eV": 1.87, "jump_Å": 0.4, "through": "6 W", "top_eV": 1.83}, {"from": "5 W", "site_eV": 1.84, "jump_Å": 1.1, "through": "4 W", "top_eV": 2.17}, {"from": "5 W", "site_eV": 1.5, "jump_Å": 0.1, "through": "5 W", "top_eV": 1.68}, {"from": "5 W", "site_eV": 1.59, "jump_Å": 1.4, "through": "4 W", "top_eV": 1.82}, {"from": "5 W", "site_eV": 1.17, "jump_Å": 2.1, "through": "1 N, 4 W", "top_eV": 3.54}, {"from": "1 N, 4 W", "site_eV": 2.5, "jump_Å": 2.0, "through": "1 N, 1 W", "top_eV": 3.3}, {"from": "1 N, 4 W", "site_eV": 2.49, "jump_Å": 1.1, "through": "1 N, 3 W", "top_eV": 3.15}, {"from": "2 N, 4 W", "site_eV": 2.11, "jump_Å": 0.7, "through": "2 N, 5 W", "top_eV": 2.85}, {"from": "2 N, 5 W", "site_eV": 2.94, "jump_Å": 0.1, "through": "2 N, 5 W", "top_eV": 3.1}, {"from": "2 N, 5 W", "site_eV": 3.1, "jump_Å": 0.5, "saddle": "none on the potential"}, {"from": "1 N, 4 W", "site_eV": 1.35, "jump_Å": 1.1, "through": "1 N, 3 W", "top_eV": 3.23}]}}}, "cell 3": {"search": "On the potential, 220 starts, 100 shakes of the lower sites and 861 rough paths gave sites at 166 places over 1 Å apart, and 78 saddles. No saddles were found to join 38 of the paths that were refined, which count by their highest points. In its further search for the lowest site, 1472 starts had the guest in a host atom's place, and that atom in a hole beside it.", "solution_energy_eV": {"r²SCAN": 0.09, "PBEsol": 0.2, "RPBE": 0.1}, "activation_energy_of_permeation_eV": {"r²SCAN": 3.6, "PBEsol": 3.41, "RPBE": 3.31}, "activation_energy_of_diffusion_eV": {"r²SCAN": 3.51, "PBEsol": 3.22, "RPBE": 3.2}, "r²SCAN": {"lowest_site": {"neighbours_Å": "W 2.05, W 2.07, W 2.09, W 2.16, W 2.22", "charge_e": -1.53, "cell's_moment_μB": {"with_the_guest": 0.0, "glass_alone": 0.0}, "wavenumbers_per_cm": "485, 718, 747", "partial_volume_Å³": 3.8, "estimated_change_at_a_relaxed_volume_eV": -0.05, "host's_largest_move_Å": "N 2.93", "without_the_guest": "the glass relaxes to another state, at +0.77 eV on the searches' settings", "atoms_near": "W -0.39 -1.26 -1.56; W -1.19 1.25 -1.14; W 1.83 -1.01 0.07; W 0.92 1.51 1.24; W -1.27 -1.04 1.49; N -0.24 0.44 2.63; N 1.13 -2.47 -1.19; N 2.57 1.85 0.17; N -0.89 -2.98 0.66; N -3.03 0.86 -0.66; N 0.41 2.45 -2.05; W 1.34 -1.25 2.82; W -1.79 1.94 2.12"}, "highest_saddle": {"neighbours_Å": "N 1.81, W 2.02, W 2.06, W 2.08, W 2.14, W 2.28", "charge_e": -1.21, "cell's_moment_μB": {"with_the_guest": 0.0, "glass_alone": 0.0}, "wavenumbers_per_cm": "486, 589, 600", "partial_volume_Å³": 9.8, "estimated_change_at_a_relaxed_volume_eV": -0.17, "host's_largest_move_Å": "W 0.34", "without_the_guest": "the glass relaxes back", "atoms_near": "N 0.73 -1.64 -0.17; W -1.56 1.27 0.17; W 0.99 -0.57 1.71; W 0.64 -0.53 -1.91; W 1.20 1.77 0.07; W -1.24 -1.81 0.62; N -2.63 -0.36 1.00; N 2.64 0.42 0.96; N 1.78 1.13 -1.92; N -0.45 2.75 -0.70; N -0.81 -1.16 2.64; N -1.14 0.18 -2.91; N -2.95 0.83 -1.29; W -1.95 -1.64 -2.18"}, "total_energies_over_the_lowest_site's_on_the_searches'_settings_eV": {"an_even_sample_of_the_places": [["2 N, 4 W", 1.88], ["5 W", 3.1], ["1 N, 3 W", 2.34], ["1 N, 4 W", 2.16], ["1 N, 3 W", 2.5], ["1 N, 3 W", 2.82], ["1 N, 5 W", 2.9], ["1 N, 2 W", 4.02], ["1 N, 4 W", 3.7], ["2 N, 3 W", 4.16]], "one_period_of_the_chain": [{"from": "1 N, 5 W", "site_eV": 2.86, "jump_Å": 1.5, "through": "1 N, 5 W", "converged_saddle_eV": 3.44}, {"from": "5 W", "site_eV": 1.61, "jump_Å": 0.1, "through": "5 W", "top_eV": 1.59}, {"from": "5 W", "site_eV": 1.63, "jump_Å": 1.0, "through": "4 W", "top_eV": 1.81}, {"from": "5 W", "site_eV": 1.78, "jump_Å": 1.4, "through": "1 N, 4 W", "top_eV": 2.24}, {"from": "1 N, 4 W", "site_eV": 1.5, "jump_Å": 0.4, "saddle": "none on the potential"}, {"from": "1 N, 4 W", "site_eV": 1.54, "jump_Å": 0.4, "saddle": "none on the potential"}, {"from": "1 N, 4 W", "site_eV": 1.58, "jump_Å": 1.6, "through": "1 N, 4 W", "rough_path's_top_eV": 3.3}, {"from": "1 N, 4 W", "site_eV": 3.11, "jump_Å": 1.4, "through": "1 N, 4 W", "rough_path's_top_eV": 3.73}, {"from": "1 N, 4 W", "site_eV": 2.74, "jump_Å": 2.1, "through": "1 N, 3 W", "rough_path's_top_eV": 3.81}, {"from": "4 W", "site_eV": 1.5, "jump_Å": 2.1, "through": "1 N, 3 W", "top_eV": 2.86}, {"from": "1 N, 4 W", "site_eV": 2.45, "jump_Å": 1.1, "through": "1 N, 4 W", "top_eV": 2.69}, {"from": "1 N, 3 W", "site_eV": 2.17, "jump_Å": 1.7, "through": "1 N, 4 W", "rough_path's_top_eV": 2.96}, {"from": "1 N, 4 W", "site_eV": 2.16, "jump_Å": 0.5, "through": "1 N, 3 W", "top_eV": 2.62}, {"from": "1 N, 3 W", "site_eV": 2.74, "jump_Å": 1.0, "through": "1 N, 3 W", "top_eV": 3.37}, {"from": "2 N, 4 W", "site_eV": 2.41, "jump_Å": 1.1, "through": "1 N, 3 W", "top_eV": 3.63}, {"from": "1 N, 4 W", "site_eV": 3.09, "jump_Å": 0.5, "through": "1 N, 4 W", "top_eV": 3.13}, {"from": "4 W", "site_eV": 2.83, "jump_Å": 1.1, "through": "1 N, 4 W", "top_eV": 3.07}, {"from": "1 N, 5 W", "site_eV": 2.85, "jump_Å": 0.9, "through": "1 N, 4 W", "top_eV": 3.47}]}}}}, "doubts": ["Some of these results are doubtful; see the notes after them."], "notes_on_the_results": {"doubts": ["In cell 1, at the lowest site one of the host's N atoms has moved 3.1 Å, to another place. The search can miss lower sites of that sort, and the way to this one wasn't calculated.", "In cell 1, a hop that seemed lower was passed over, as DFT's runs on it didn't converge, so a lower chain may be missed.", "In cell 2, the guest at another site set off a fall of the glass's own, of 0.37 eV in r²SCAN on the searches' settings, so this cell isn't fully settled. Counted from that lower glass, the site was less deep. That glass's own saddles weren't calculated, so the activation energies are unsure by about as much as the fall.", "In cell 2, at the lowest site one of the host's N atoms has moved 2.4 Å, to another place. The search can miss lower sites of that sort, and the way to this one wasn't calculated.", "In cell 3, at the lowest site one of the host's N atoms has moved 2.9 Å, to another place. The search can miss lower sites of that sort, and the way to this one wasn't calculated."]}, "run_times": ["r²SCAN relaxation of the glass alone, in VASP, 3 runs (112 atoms): 416 to 536 s each on 16 vCPUs (AMD EPYC, Intel Xeon).", "a map of the guest's sites and hops on the learned potential PET-MAD-S 1.6, 3 runs (113 atoms): 3,515 to 8,828 s each on 32 vCPUs (AMD EPYC).", "r²SCAN single points, relaxations and vibrations at the guest's sites, in VASP, 8 runs (113 atoms): 564 to 2,468 s each on 32 vCPUs (AMD EPYC, Intel Xeon).", "final r²SCAN single point without spin, in VASP, 14 runs (112 to 113 atoms): 667 to 1,559 s each on 32 vCPUs (AMD EPYC, Intel Xeon).", "final r²SCAN single point with spin, in VASP, 3 runs (112 atoms): 1,333 to 1,586 s each on 32 vCPUs (AMD EPYC, Intel Xeon).", "r²SCAN single points with and without spin, in VASP, 11 runs (112 to 113 atoms): 331 to 685 s each on 16 vCPUs (AMD EPYC, Intel Xeon).", "final PBEsol single point without spin, in VASP, 14 runs (112 to 113 atoms): 307 to 622 s each on 32 vCPUs (AMD EPYC, Intel Xeon).", "final RPBE single point without spin, in VASP, 14 runs (112 to 113 atoms): 419 to 556 s each on 32 vCPUs (AMD EPYC, Intel Xeon).", "r²SCAN relaxation of the glass with its guest taken out, in VASP, 12 runs (112 atoms): 462 to 1,667 s each on 16 vCPUs (AMD EPYC, Intel Xeon).", "r²SCAN single points, saddles and vibrations along the guest's chains of hops, in VASP, 3 runs (113 atoms): 19,223 to 34,857 s each on 32 vCPUs (AMD EPYC).", "the guest in the host's atoms' places, on the learned potential PET-MAD-S 1.6, 3 runs (113 atoms): 2,680 to 2,782 s each on 32 vCPUs (AMD EPYC, Intel Xeon).", "r²SCAN single points of the guest's gas or crystal, in VASP (2 atoms): 66 s on 16 vCPUs (AMD EPYC).", "PBEsol single points of the guest's gas or crystal, in VASP (2 atoms): 42 s on 16 vCPUs (AMD EPYC).", "RPBE single points of the guest's gas or crystal, in VASP (2 atoms): 51 s on 16 vCPUs (AMD EPYC)."]}